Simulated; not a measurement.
{"formula": "Cs3SmSb2O6", "space_group": "P-3m1", "property": "refractive index and optical absorption", "method": {"name": "r²SCAN by independent particles, moved to HSE06's gap, without excitons, local fields, phonons or spin–orbit coupling", "program": "our DFT code", "known_error": "We have no test with 4f electrons held in the core, and in our tests on 54 other crystals with direct gaps over 1.2 eV, it missed the refractive index measured below the gap by 3% on average."}, "notes": ["If p, d or f levels of Sb form a band edge, spin–orbit coupling mixes them, which can shrink the spread between polarisations. The 4f electrons of Sm are held in the core, so every transition from or to them is missing, and the real crystal can absorb light below these onsets.", "The onsets share the error of HSE06's gap. In our tests on six semiconductors with 4f electrons in the core, HSE06's gap was narrower than the measured one, mostly an edge of absorption, by 0.35 eV on average and by up to 0.6.", "The remaining notes are on the crystal's structure and ground state.", "Sm is calculated as trivalent, with its 4f electrons held in the core, so their moment and levels are left out. Its PAW file is pslibrary's, regenerated with an added f projector that was set by agreement with VASP.", "Sm's empty 4f level may really lie below the conduction band, and narrow the gap.", "The gap in r²SCAN is usually too narrow, unless a real 4f level lies inside it.", "The ground state's values with spin–orbit coupling are our DFT code's without it, plus the changes that VASP finds in r²SCAN, since our DFT code can't add it with our PAW files that hold 4f electrons in the core."], "caution": "Some of these results are doubtful; see the notes after them.", "structure": {"cell": {"a": 6.317, "c": 7.914}, "sites": [["Cs", "1a", 0, 0, 0], ["Cs", "2d", "1/3", "2/3", 0.328], ["Sm", "1b", 0, 0, 0.5], ["Sb", "2d", "1/3", "2/3", 0.7842], ["O", "6i", 0.1757, 0.8243, 0.671]], "relaxed_in": "r²SCAN", "starting_structure": "a calculated one from the Alexandria database"}, "values": {"refractive_index_at_long_wavelengths": 1.88, "electronic_permittivity": 3.55, "refractive_index_at_589_nm": 1.94, "refractive_index_at_589_nm_by_polarisation": {"across c": 1.97, "along c": 1.88}, "birefringence_at_long_wavelengths": 0.071, "birefringence_at_589_nm": 0.085, "abbe_number": 22, "onset_of_direct_absorption_at_1_per_μm_eV": 3.93, "onset_above_band_gap_eV": 0.02, "onset_of_direct_absorption_at_10_per_μm_eV": 4.3, "direct_absorption_at_589_nm_per_μm": 0, "efficiency_of_an_ideal_solar_cell_0.5_μm_thick_by_direct_absorption_percent": 0.1}, "ground_state": {"method": "r²SCAN", "program": "our DFT code", "energy_above_hull_meV_per_atom": 0, "magnetic_order_without_4f_moments": "none"}, "notes_on_the_results": {"notes": ["Every transition is moved up by 0.67 eV, which makes the least direct gap 3.93 eV, as in HSE06. The band gap in HSE06 is 3.90 eV, and without phonons nothing is absorbed between the two.", "The transition across r²SCAN's least direct gap, at Γ, is allowed: its Kane energy 2|p|²/m is 2.26 eV, as a mean over polarisations (3.4 across c and 0.00 along c). That is summed over the 2 transitions within about 0.03 eV of the lowest.", "Some polarisation reaches 1 per μm at 3.93 eV, and at 4.17 eV all of them do, a spread of 0.24 eV. By axis, it is first reached at 3.93 eV across c and 4.17 eV along c.", "Up to 11 eV, the mean ε₂, smoothed by 0.1 eV, has 5 peaks, of which the lowest in energy and the most prominent are 2.8 at 4.5 eV, 2.7 at 5.3 eV, 3.9 at 7.5 eV and 3.5 at 8.1 eV.", "Spin–orbit coupling, which is left out, narrows the least direct gap by an estimated 0.05 eV, and may move the onsets by as much."]}, "run_times": {"this_property": ["Our DFT code, HSE06 single point with band energies (12 atoms, 18 k-points, bands at 4 k-points): 58 s on 16 vCPUs (Intel Xeon).", "Our DFT code, r²SCAN single point with independent-particle optics (12 atoms, 72 k-points, 109 bands, k·p interpolation between the k-points): 1.8 min on 4 vCPUs (Intel Xeon).", "Our DFT code, r²SCAN single point with independent-particle optics (12 atoms, 72 k-points, 1 k-point for the optics, 29 empty bands): 36 s on 4 vCPUs (Intel Xeon).", "Together these used 25 vCPU-minutes."]}}